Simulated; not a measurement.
{"formula": "Ti4TaNb", "space_group": "P-1", "property": "Bader charges", "method": {"name": "r²SCAN, with Bader's analysis of the density", "program": "our DFT code", "known_error": "In our tests on over 100 crystals, our DFT code's and VASP's mean charges of an element differed by 0.01 e in the median, and by about 0.3 e at most, in perchlorates, where our DFT code's match a calculation with all the electrons."}, "notes": ["Sites are numbered by element in the order of the structure's list, and are given only where an element's atoms differ by 0.05 e or more.", "A Bader charge is not an oxidation state: in a salt it's usually smaller, and in an alloy it also counts how the atoms share the space.", "Our own script averages the atoms' charges, and gives any maximum of the density on a bond between two like atoms of a non-metal or metalloid to those atoms.", "Electrons between the atoms, as in an electride, count as an atom's unless the density has a maximum there.", "The values leave out spin–orbit coupling."], "structure": {"cell": {"a": 4.751, "b": 7.134, "c": 7.268, "alpha": 65.38, "beta": 71.85, "gamma": 73.74}, "sites": [["Ti", "2i", 0.0863, 0.2898, 0.1246], ["Ti", "2i", 0.0868, 0.8657, 0.3923], ["Ti", "2i", 0.2331, 0.4432, 0.624], ["Ti", "2i", 0.3398, 0.6302, 0.1222], ["Ta", "2i", 0.4932, 0.7911, 0.6432], ["Nb", "2i", 0.2976, 0.041, 0.875]], "relaxed_in": "r²SCAN", "starting_structure": "a calculated one from the Alexandria database"}, "values": {"mean_charges_e": {"Ti": 0.57, "Ta": -1.52, "Nb": -0.78}, "charges_of_unlike_sites_e": {"Ti1": 0.59, "Ti2": 0.69, "Ti3": 0.48, "Ti4": 0.54}, "mean_basin_volumes_Å3": {"Ti": 14.1, "Ta": 26.3, "Nb": 22.1}}, "ground_state": {"method": "r²SCAN", "program": "our DFT code", "energy_above_hull_meV_per_atom": 80, "magnetic_order": "none"}, "run_times": {"this_property": ["Our DFT code, r²SCAN single point with Bader charges (12 atoms, 504 k-points): 42 s on 16 vCPUs (AMD EPYC)."]}}